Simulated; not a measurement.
{"formula": "C10H12O3", "space_group": "P-1", "property": "refractive index and optical absorption", "method": {"name": "r²SCAN+rVV10 by independent particles, moved to HSE06's gap, without excitons, local fields, phonons or spin–orbit coupling", "program": "dft", "known_error": "In our tests on three crystals of molecules or rare-gas atoms the refractive index was 6 to 9% too high, partly because their relaxed cells are denser than the measured ones."}, "notes": ["Local fields, which are strong in a molecule or a molecular ion, would lower the index most along its bonds, and can halve the birefringence, though they hardly changed a carbonate's.", "The onsets rest on HSE06's gap, which is too narrow in such crystals, and leave out excitons, which lower a real edge and so take back much of that error, or reverse it. In our two tests, that gap lay 0.3 and 0.4 eV above the measured edge of absorption.", "Coordinates of k are in the reciprocal axes of the conventional cell.", "The remaining notes are on the crystal's structure and ground state.", "In a crystal of molecules, the gap in r²SCAN+rVV10 was typically 35 to 45% narrower than by G₀W₀ in our tests."], "structure": {"cell": {"a": 6.613, "b": 6.734, "c": 10.554, "alpha": 72.62, "beta": 83.16, "gamma": 67.98}, "sites": [["C", "2i", 0.0286, 0.3034, 0.4106], ["C", "2i", 0.2057, 0.5965, 0.5508], ["C", "2i", 0.2229, 0.8086, 0.1524], ["C", "2i", 0.2714, 0.7122, 0.8238], ["C", "2i", 0.307, 0.403, 0.2771], ["C", "2i", 0.3279, 0.3118, 0.941], ["C", "2i", 0.3431, 0.8761, 0.7412], ["C", "2i", 0.3751, 0.5706, 0.1913], ["C", "2i", 0.4097, 0.489, 0.8568], ["C", "2i", 0.4466, 0.1805, 0.3114], ["H", "2i", 0.0404, 0.1755, 0.3628], ["H", "2i", 0.0556, 0.8222, 0.1804], ["H", "2i", 0.1258, 0.2198, 0.5014], ["H", "2i", 0.1061, 0.756, 0.8634], ["H", "2i", 0.1537, 0.3821, 0.9612], ["H", "2i", 0.23, 0.8806, 0.0452], ["H", "2i", 0.237, 0.0499, 0.7156], ["H", "2i", 0.2677, 0.9107, 0.1995], ["H", "2i", 0.3538, 0.1834, 0.8908], ["H", "2i", 0.3946, 0.0523, 0.3786], ["H", "2i", 0.4132, 0.2288, 0.0358], ["H", "2i", 0.4349, 0.6817, 0.4471], ["O", "2i", 0.0976, 0.4717, 0.3255], ["O", "2i", 0.2737, 0.7478, 0.4691], ["O", "2i", 0.3179, 0.3985, 0.5909]], "relaxed_in": "r²SCAN+rVV10", "starting_structure": "a measured one from the Crystallography Open Database"}, "values": {"refractive_index_at_long_wavelengths": 1.72, "electronic_permittivity": 2.96, "refractive_index_at_589_nm": 1.76, "refractive_index_at_589_nm_by_polarisation": {"at 25° from c": 1.53, "at 36° from a": 1.85, "at 34° from b": 1.87}, "birefringence_at_long_wavelengths": 0.306, "birefringence_at_589_nm": 0.338, "abbe_number": 28, "onset_of_direct_absorption_at_1_per_μm_eV": 4.73, "onset_above_band_gap_eV": 0.12, "onset_of_direct_absorption_at_10_per_μm_eV": 5.13, "direct_absorption_at_589_nm_per_μm": 0, "efficiency_of_an_ideal_solar_cell_0.5_μm_thick_by_direct_absorption_percent": 0.0}, "ground_state": {"method": "r²SCAN+rVV10", "program": "dft", "energy_above_hull_meV_per_atom": 153, "magnetic_order": "none"}, "notes_on_the_results": {"notes": ["Every transition is moved up by 0.87 eV, which makes the least direct gap 4.73 eV, as in HSE06. The band gap in HSE06 is 4.61 eV, and without phonons nothing is absorbed between the two.", "The transition across r²SCAN+rVV10's least direct gap, at a point near k = (0.28, 0.55, 0.67), is weak: its Kane energy 2|p|²/m is 0.10 eV, as a mean over polarisations. The first transition at that point whose mean Kane energy is 1 eV or more lies 0.58 eV higher.", "Some polarisation reaches 1 per μm at 4.73 eV, and at 5.00 eV all of them do, a spread of 0.27 eV. The first polarisation lies at 33° from b and the last at 49° from a, 86° apart.", "Up to 12 eV, the mean ε₂, smoothed by 0.1 eV, has peaks of 5.7 at 5.9 eV and 1.5 at 8.3 eV.", "The remaining notes are on the crystal's structure and ground state.", "Its volume ends 6% smaller than in the measured structure from which it began. The calculation leaves out thermal and zero-point expansion."]}, "run_times": {"this_property": ["HSE06 single point with band energies (50 atoms, 18 k-points, bands at 7 k-points): 23 s on 16 vCPUs (AMD EPYC).", "r²SCAN+rVV10 single point with independent-particle optics (50 atoms, 48 k-points, 24-point k-mesh for the optics, 180 bands, k·p interpolation between the k-points): 42 s on 16 vCPUs (AMD EPYC).", "r²SCAN+rVV10 single point with independent-particle optics (50 atoms, 48 k-points, 1 k-point for the optics, 72 empty bands): 23 s on 16 vCPUs (AMD EPYC).", "Together these used 23 vCPU-minutes."]}}